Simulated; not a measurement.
{"formula": "Sr2NpHfS6", "space_group": "P2_1/c", "property": "magnetic ground state among collinear orders", "method": {"name": "r²SCAN", "program": "dft", "known_error": "On compounds of Ce, Yb and the actinides in our tests, it told rightly whether a magnet has a net moment or is an antiferromagnet in 29 of 41, and gave moments to 30 of 43 that have no magnetic order."}, "notes": ["The moments are spins alone, and a site's is that within a sphere whose radius is about 0.4 of its atom's shortest bond.", "The values with spin–orbit coupling rest on a further run, with no atom moved and the spins started along c. All the others leave it out. A small change in an actinide's spin doesn't show that the coupling matters little.", "A partly filled 5f shell has several states in r²SCAN, and a calculation can end in one that is up to 0.1 eV per atom above the lowest, with another gap and another ranking of the magnetic orders.", "The moments on neptunium are the spins alone, without the orbital moment, which opposes the spin and is usually as large or larger. The real moments on neptunium, and their order, may be quite different, or they may vanish.", "r²SCAN puts the filled 5f levels of neptunium too high and the empty ones too low, so the real gap may be much wider than r²SCAN's.", "With spin–orbit coupling a gap in r²SCAN is usually too narrow, so it needn't be nearer the real one than the gap without."], "caution": "Some of these results are doubtful; see the notes after them.", "values": {"magnetic_order": "antiferromagnetic", "kind_of_order_is_decided_in_this_method": true, "net_moment_μB_per_formula_unit": 0.0, "site_moments_μB": {"Np": [2.92, -2.92]}, "with_spin_orbit": {"sizes_of_spin_moments_μB": {"Np": 2.76}}, "without_it_on_the_same_k_points": {"sizes_of_spin_moments_μB": {"Np": 2.92}}, "list_of_orders": [{"order": "the ground state's order (spins opposed in all of the Np–Np pairs at 6.86 Å, all at 7.03 Å, none at 7.08 Å and none at 7.28 Å)", "energy_meV_per_magnetic_atom": -1.1}, {"order": "spins opposed in all of the Np–Np pairs at 6.86 Å, none at 7.03 Å, all at 7.08 Å and none at 7.28 Å", "energy_meV_per_magnetic_atom": -0.3}, {"order": "spins opposed in none of the Np–Np pairs at 6.86 Å, half at 7.03 Å, half at 7.08 Å and none at 7.28 Å", "energy_meV_per_magnetic_atom": -0.1}, {"order": "parallel spins", "energy_meV_per_magnetic_atom": 0}]}, "structure": {"cell": {"a": 6.857, "b": 7.278, "c": 12.041, "beta": 124.21}, "sites": [["Sr", "4e", 0.2767, 0.0783, 0.7514], ["Np", "2a", 0, 0, 0], ["Hf", "2d", 0.5, 0, 0.5], ["S", "4e", 0.1523, 0.0281, 0.2575], ["S", "4e", 0.2524, 0.69, 0.0536], ["S", "4e", 0.3698, 0.2035, 0.0551]], "relaxed_in": "r²SCAN", "starting_structure": "a calculated one from the Alexandria database"}, "ground_state": {"method": "r²SCAN", "program": "dft", "energy_above_hull_meV_per_atom": 9}, "notes_on_the_results": {"notes": ["By their coarse meshes of k-points, the list's energies can be several meV off.", "Spins are opposed in all of the Np–Np pairs at 6.86 Å and in all at 7.03 Å. The spins form alternating (1 0 −2) layers, 5.6 Å apart. With its spins parallel, the net moment is 3.00 μB per formula unit, which counts the spin outside the spheres too.", "This is the lowest state found from nine collinear starts. The list's distances and energies, per Np, are from rougher runs with fewer k-points, on the structure relaxed from parallel spins. With the full k-points, and relaxed only where that promised a gain, this state lies 0.6 meV per Np below parallel spins. Relaxing this order promised next to no gain, so its structure is the one to which the parallel start relaxed. The list leaves out further states, from +0.2 up.", "The ground state's band edges weren't searched for again with spin–orbit coupling, so its gap with that may be too wide."]}}